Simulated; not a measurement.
{"film": "amorphous In–Ga–Zn oxide (In:Ga:Zn = 4:2:3)", "defect": "one added H", "series": "Added H atoms in amorphous In–Ga–Zn oxide (In:Ga:Zn = 4:2:3), from site to site", "method": "Plane-wave PAW DFT in our DFT code, at the one k-point (¼, ¼, ¼) and at the film's own fixed lattice. r²SCAN found the structures, with the middle of a smooth cutoff at 330 eV in the searches and then at 540 eV. HSE06, DD-PBE0 and HISS are single points at those structures, at 510 eV. DD-PBE0 has 1/ε∞ = 0.267 of exact exchange, by the film's calculated ε∞, and HISS is a double range-separated hybrid. An even number of electrons was relaxed without spin, and then tested for a lower magnetic state in r²SCAN, but in the hybrids only at saddles with a narrow gap. \"HSE06, relaxed\" is no single point, but has each structure converged again in HSE06. At each charge DFT relaxed starting structures about the site, and for a full shell that stayed there a learned potential proposed more. The lowest form at the site was taken, which needn't be the lowest in the cell. Where hops were searched, it then settled, step by step, into any lower minimum that it reaches with its electrons kept, either over less than 0.2 eV or, if that minimum is no hop away, by a way no higher than its lowest hop. Values are for the settled form unless they say otherwise. H was searched throughout one sphere, of radius 3.5 Å about an O, so its forms lie at different places. At +1 it's a hydroxyl. At −1 it was searched as H⁻ on metal, and separately as a hydroxyl beside two electrons that metals trap within 4.2 Å of the H, and a level takes the lower of those in each method unless it says otherwise. That second search mostly began by drawing two metals together as the O between them made way. It had no learned potential, hops or settling, so how fast its form arises is unknown, and charge 0 wasn't started from it. A formation energy has the Fermi level at the conduction edge, counts O from ½O₂ and H from ½H₂ at rest, and has Kumagai and Oba's correction for a charge's images. A level (q/q′) is the Fermi level at which those charges tie. Levels are counted from the same method's conduction edge in the perfect cell, with its atoms at rest, so a negative one is in the gap and a positive one in the band. That edge is at Γ, from a 2×2×2 mesh. Electrons that spread over more than a quarter of the atoms are the band's, and give no value. Atoms' shares and charges, lengths and harmonic wavenumbers are r²SCAN's. A free energy adds the ideal gas and three modes for each atom that comes or goes, and no other change in the film's vibrations or edges. To see whether the glass itself had relaxed, each full shell's form was undone, with any missing O put back in the best of up to 25 holes. A form one hop away wasn't, and may include such a gain. It's the end of one of the lowest few hops, and others may end lower. In, Ga and Zn count as bonded to O within 2.65, 2.35 and 2.5 Å, and to H within 2.45, 2.2 and 2.25. A bond to O is broken or made if it passes that by 0.15 Å on both sides. Coordinates are in Å from the O, the vacant site, the H or the middle of two H.", "film's_making": "The film is modelled by 6 cubic, periodic and stoichiometric cells of 168 atoms, with no surface and no hydrogen of their own. A learned potential cooled each from a melt, at 10 K/ps from 1,900 to 700 K, at no pressure. 2 more of this film's cells were dropped for beginning to crystallise. r²SCAN relaxed the cells to zero pressure, though a cube keeps a shear stress of about 1 GPa, and aged them: it put a vacancy (neutral, and +2) or a proton at each O, or a hydride beside each metal atom, relaxed, undid that and relaxed again, and kept any form that was over 0.04 eV lower with no O–O or metal–metal bond. A wider search can still find lower ones. A sputtered or ALD film isn't made so, and its structure may differ.", "known_errors": "At 34 sites r²SCAN's search was repeated with twice the effort and another seed. Of their 60 forms, 49 kept their energy within 0.05 eV. Seven came out lower, by up to 0.4 eV (about 30% of r²SCAN's gap), and four higher, by up to 0.75. Forms in five compositions were relaxed again in cells eight times as large, in r²SCAN at the lower cutoff and with no new search. Some bare vacancies then gave their electrons to the band, and fell by 0.4 to 1.5 eV (30% of r²SCAN's gap or more), so the small cell can hold forms that a film wouldn't. They were all three neutral ones whose filled level lay within 0.3 eV of the conduction edge, three of 13 from there to 0.7, and seven of nine at +1 within 0.6, but none of 13 deeper forms. With electrons kept at the defect, 39 levels moved by 0.05 eV (root mean square; 4% of that gap), and 81 formation energies by 0.06, but 20 others, in which more than five atoms move over 0.5 Å, by 0.18 (15%). At the same structures, 16 r²SCAN levels differed in VASP by 0.04 eV, and 40 formation energies by 0.07 (root mean squares; 3 and 5% of the gap). From each method's conduction edge, 29 levels lay on average 0.57 eV higher in r²SCAN than in the RPA with G₀W₀'s edge, and 0.40 higher in HSE06 (19 and 14% of G₀W₀'s gap). DD-PBE0's and HISS's differed from the RPA's by 2 and 5% of it (root mean squares), though their gaps are 17% wider. Those tests were made before the hydroxyl was searched at −1. With about twice the starts its energy stayed within 0.05 eV at 17 of 24 sites, fell at six, by up to 0.3 eV (about 25% of r²SCAN's gap), and rose at one, by 0.4. A site then also starts from the whole cell's other minima, which lowered about one in eight, by a median of 0.3 eV and up to 1.2. Others may be missed by as much. In cells eight times as large, 20 forms with two electrons trapped beside one H were relaxed again too. Five of the nine whose filled level lay over r²SCAN's conduction edge or within 0.3 eV of it gave them to the band, but none of 11 deeper ones. With their electrons kept, their levels moved by 0.05 eV (root mean square; 3% of r²SCAN's gap). With the hydroxyl, 13 r²SCAN levels differed in VASP by 0.02 eV (2% of the gap), and 11 lay on average 0.57 eV over the RPA's, HSE06's 0.36 over, DD-PBE0's 0.04 under and HISS's 0.06 over (19, 12, 1 and 2% of G₀W₀'s gap). The correction for images puts its whole charge at the H, which by a model of two point charges lowers its level by about 0.02 eV.", "lab_check": "We found no measured thermodynamic level or formation energy of this defect in an amorphous film, so those and their trends with composition are unchecked. r²SCAN and HSE06 make H a shallow donor in crystalline ZnO, In₂O₃ and β-Ga₂O₃, as H or muonium is observed to be, while DD-PBE0 and HISS put its (+1/−1) level 0.3 eV under β-Ga₂O₃'s conduction edge. In dense amorphous InGaZnO₄ each method makes the lowest H⁺ stabler than the lowest H⁻ up to the conduction edge, in all eight cells, and in HSE06 no neutral atom was stable at any of 58 sites, as measured carriers and muons imply. A hydroxyl beside two trapped electrons, which was searched after that check, is stabler than the cell's lowest H⁺ at the edge in one of them in DD-PBE0 and HISS, and in none in r²SCAN or HSE06. With no bar set, H⁻'s filled level there (at the 50 or so sites where it stood out from the valence band) was on average 27% shallower in HSE06 than a measured state that grows with H but may be OH's, and 3 to 6% deeper in HISS and DD-PBE0. Five of hydrogen's harmonic wavenumbers in crystalline ZnO and In₂O₃ were 5.3% from measured ones in r²SCAN (root mean square, with the stretches' anharmonicity taken out), which just misses our bar of 5%. HSE06's gap of amorphous InGaZnO₄ is 21% under measured ones, and DD-PBE0's and HISS's are 8 to 9% over.", "cell": {"atoms": "In32 Ga16 Zn24 O96", "side_Å": 12.96, "film's_density_g/cm³": 6.04}, "site": "cell 4, site 80, an O that was chosen at random, apart from its cell's others, but its defect then led to a lower form of the cell, in which it needn't be a typical one", "cell's_gap_eV": {"r²SCAN": 1.1, "HSE06": 2.16, "DD-PBE0": 3.02, "HISS": 3.09, "HSE06, relaxed": 2.21}, "calculated_static_permittivity_in_the_correction": 13.1, "charges": [{"charge": "+1", "starting_structures": "57, of which 11 went to another place or bonding", "hydrogen_is": "a hydroxyl", "hydrogen": [{"nearest_O_Å": 0.97, "next_O_Å": 2.3, "between_those_O_Å": 2.79, "nearest_O's_metals": "Zn at 2.02 Å (4 O), In at 2.29 Å (6 O), Zn at 2.32 Å (5 O)", "Bader_charge_e": 0.55}], "from_the_chosen_site_Å": 2.91, "film's_change": {"furthest_move": "Zn by 0.27 Å"}, "atoms_within_3.5_Å_xyz": "H 0.00 0.00 0.00; O 0.95 0.01 0.17; O -0.49 -1.49 -1.68; Zn 1.33 1.82 -0.66; O -1.66 1.74 0.70; Zn 1.62 -1.43 -1.52; Zn -0.63 0.26 -2.63; In -0.69 -2.68 0.10; In 1.42 -0.98 2.18; O -0.05 0.61 2.85; O 0.06 2.08 -2.09; In -1.84 -0.43 2.28; O -2.54 -1.51 0.54; O -0.44 -2.11 2.20; Zn -1.59 2.50 -1.08; O 1.39 -2.95 -0.22; In -0.31 2.64 2.05; O -2.46 0.94 -2.14; O 1.59 -0.23 -3.01; O 0.64 3.35 0.33", "H's_wavenumbers_cm⁻¹": [3674, 1010, 538], "formation_energy_eV": {"r²SCAN": -0.9, "HSE06": -0.73, "DD-PBE0": -0.37, "HISS": -0.4, "HSE06, relaxed": -0.71}, "of_which_the_images'_correction_in_r²SCAN_eV": 0.11, "to_add_for_a_free_energy_eV": {"for its H, against 0.05 bar of H₂": {"100 °C": 0.44}}}, {"charge": "0", "searched_without": "any start from the hydroxyl beside trapped electrons, which with one electron may be a form too, and the lowest", "starting_structures": "2, of which 1 trapped their charge elsewhere in the film and 1 gave electrons to the conduction band", "no_form": "r²SCAN found none here, and the hybrids weren't tried."}, {"charge": "−1", "searched_as": "H⁻ on metal", "starting_structures": "45, of which 9 gave electrons to the conduction band and 4 went to another place or bonding", "hydrogen_is": "H on metal", "hydrogen": [{"nearest_O_Å": 2.381, "its_metals": "In at 1.78 Å (4 O), Zn at 1.82 Å (4 O)", "Bader_charge_e": -0.43}], "from_the_chosen_site_Å": 3.18, "film's_change": {"furthest_move": "O by 1.19 Å", "move_over_0.5_Å": "2 O", "bonds_broken": "2 In–O", "bonds_made": "1 In–O"}, "atoms_within_3.5_Å_xyz": "H 0.00 0.00 0.00; In 0.68 -0.99 -1.31; Zn -1.27 -0.34 1.26; O -2.33 0.35 -0.34; O 2.49 -0.61 -0.15; O 0.09 0.19 2.59; Ga -1.66 1.91 -1.13; In 2.27 -0.14 1.86; O -0.76 -2.30 1.78; Zn 0.76 2.63 1.29; O -0.62 1.59 -2.55; O -0.85 2.94 0.27; O 0.83 -3.06 -0.61; O -0.82 -1.74 -2.62; O 1.67 -0.42 -3.04", "H's_wavenumbers_cm⁻¹": [1661, 804, 638], "highest_filled_Kohn–Sham_level_with_over_8%_on_H,_where_near_or_over_the_valence_edge_eV": {"DD-PBE0": -3.02, "HSE06, relaxed": -2.2}, "formation_energy_eV": {"r²SCAN": 0.95, "HSE06": 0.81, "DD-PBE0": 0.43, "HISS": 0.41, "HSE06, relaxed": 0.78}, "of_which_the_images'_correction_in_r²SCAN_eV": 0.12, "to_add_for_a_free_energy_eV": {"for its H, against 0.05 bar of H₂": {"100 °C": 0.31}}}, {"charge": "−1", "searched_as": "a hydroxyl beside two trapped electrons", "starting_structures": "94, of which 8 went to another place or bonding, 49 gave electrons to the conduction band and 6 trapped their charge elsewhere in the film", "hydrogen_is": "a hydroxyl", "hydrogen": [{"nearest_O_Å": 0.97, "next_O_Å": 2.21, "between_those_O_Å": 2.75, "nearest_O's_metals": "Zn at 2.01 Å (4 O), Zn at 2.26 Å (5 O), In at 2.32 Å (6 O)", "Bader_charge_e": 0.54}], "trapped_electrons": {"of_the_highest_filled_level": "In with 4 O has 14% (and gains 0.43 e), Zn with 4 O has 4% (and gains 0.07 e)", "closest_of_those_metals": "In–Zn at 3.18 Å, against 3.35 in the perfect film"}, "from_the_chosen_site_Å": 3.01, "film's_change": {"furthest_move": "O by 1.04 Å", "move_over_0.5_Å": "2 O", "bonds_broken": "2 In–O", "bonds_made": "1 In–O"}, "atoms_within_3.5_Å_xyz": "H 0.00 0.00 0.00; O 0.95 0.05 0.20; O -0.52 -1.43 -1.60; Zn 1.30 1.88 -0.54; Zn 1.59 -1.35 -1.46; Zn -0.64 0.34 -2.57; O -1.68 1.93 0.84; In -0.71 -2.63 0.19; In 1.38 -0.91 2.27; O 0.04 2.17 -1.99; O -0.03 0.67 2.89; In -1.84 -0.30 2.32; O -2.57 -1.46 0.62; O -0.47 -2.04 2.28; Zn -1.63 2.57 -0.98; O 1.36 -2.88 -0.17; O 1.54 -0.14 -2.95; O -2.47 1.00 -2.06", "H's_wavenumbers_cm⁻¹": [3660, 990, 546], "trapped_electrons'_Kohn–Sham_level_eV": {"r²SCAN": 0.48, "HSE06": 0.27, "DD-PBE0": -0.35, "HISS": 0.18, "HSE06, relaxed": -0.22}, "formation_energy_eV": {"r²SCAN": 0.64, "HSE06": 0.63, "DD-PBE0": 0.37, "HISS": 0.73, "HSE06, relaxed": 0.52}, "of_which_the_images'_correction_in_r²SCAN_eV": 0.04, "to_add_for_a_free_energy_eV": {"for its H, against 0.05 bar of H₂": {"100 °C": 0.44}}, "relaxed_at_+1,_in_r²SCAN_at_the_lower_cutoff": {"over_the_form_given_at_+1_eV": 0.0, "film's_furthest_atom_from_its_first_place_Å": 0.27}}], "level_(+1/−1)_from_the_conduction_edge_eV": {"r²SCAN": 0.77, "HSE06": 0.68, "DD-PBE0": 0.37, "HISS": 0.4, "HSE06, relaxed": 0.62}, "that_level_with_each_form_at_−1_eV": {"searched as H⁻ on metal": {"r²SCAN": 0.93, "HSE06": 0.77, "DD-PBE0": 0.4, "HISS": 0.4, "HSE06, relaxed": 0.74}, "searched as a hydroxyl beside two trapped electrons": {"r²SCAN": 0.77, "HSE06": 0.68, "DD-PBE0": 0.37, "HISS": 0.57, "HSE06, relaxed": 0.62}}, "stable_charge_at_the_conduction_edge,_before_any_hop": {"r²SCAN": "+1", "HSE06": "+1", "DD-PBE0": "+1", "HISS": "+1", "HSE06, relaxed": "+1"}, "those_methods_agree_on_it": true, "repeats": [{"method": "Exact exchange with RPA correlation in our DFT code, on r²SCAN's orbitals, with a screening cutoff of 200 eV and at the same k-point and structures. The program warns of so coarse a mesh, but in one InGaZnO₄ cell a 2×2×2 one moved a level and two barriers by under 0.01 eV (about 1% of a barrier). The gap and the edge are G₀W₀'s, on r²SCAN, with a 2×2×2 mesh and a screening cutoff of 100 eV, and the images' correction is r²SCAN's.", "cell's_gap_eV": 2.44, "level_(+1/−1)_with_the_first_form_at_−1,_from_the_conduction_edge_eV": 0.36}], "notes": ["Adding this defect and undoing it lowered the cell by 0.11 eV in r²SCAN, so the search began again from the lower cell, in which the chosen O may have moved, and all values are counted from that.", "In the second form at −1, in r²SCAN, HSE06, HISS and relaxed HSE06, the highest filled level lies over the conduction edge or within 0.3 eV of it, so in a larger cell the band may take its electrons."], "note_on_the_runs": "A run of rough relaxations has up to four, with the time of all and the steps of the longest.", "run_times": ["rough r²SCAN relaxations of a search, in our DFT code, 62 runs (168 to 169 atoms): 69 to 589 s each on 8 vCPUs (AMD EPYC).", "relaxations with a learned potential, and not DFT, 4 runs (169 atoms): 3 to 10 s each on one shared H100.", "r²SCAN relaxation and single point, in our DFT code, 5 runs (168 to 169 atoms): 188 to 556 s each on 8 vCPUs (AMD EPYC, Intel Xeon).", "single points in HSE06, DD-PBE0, HISS, with the search for lower states, in our DFT code, 3 runs (168 to 169 atoms): 44 to 47 s each on one H200.", "HSE06 relaxation and single point, in our DFT code, 3 runs (168 to 169 atoms): 23 to 28 s each on one H200.", "r²SCAN force constants by finite differences, in our DFT code, 3 runs (169 atoms): 205 to 385 s each on 8 vCPUs (AMD EPYC).", "the molecule H₂ in each method, in our DFT code (2 atoms): 179 s on 8 vCPUs (AMD EPYC).", "rough r²SCAN relaxations of a search, in our DFT code, 26 runs (168 to 169 atoms): 127 to 2,173 s each on 4 vCPUs (AMD EPYC, Intel Xeon).", "single points in HSE06, DD-PBE0, HISS, with the search for lower states, in our DFT code (169 atoms): 75 s on one H100.", "HSE06 relaxation and single point, in our DFT code (169 atoms): 34 s on one H100.", "single point with r²SCAN, then GW, in our DFT code (168 atoms): 42 s on one H200.", "single point with r²SCAN, then the RPA, in our DFT code, 2 runs (169 atoms): 95 to 97 s each on one H200.", "single points in r²SCAN, HSE06, DD-PBE0, HISS, with the search for lower states, in our DFT code (168 atoms): 136 s on one H200.", "single points in HSE06, with the search for lower states, in our DFT code (168 atoms): 42 s on one H200.", "r²SCAN relaxation and single point, in our DFT code (168 atoms): 13 s on one H200."]}